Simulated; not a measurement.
{"formula": "NH4(HF)4F", "space_group": "I4_1/a", "property": "orbital make-up of the electronic states", "method": {"name": "r²SCAN+rVV10, with Löwdin's projections of the states", "program": "our DFT code", "known_error": "In our tests on 61 crystals, our DFT code and VASP agreed within 0.05 eV on a centre and 1 point on a share nine times in ten, but another choice of orbitals often changes a share by 10 to 60% of itself, and typically moves a centre by 0.1 eV, or by 0.3 for an early metal's d and 0.7 for a metal's p."}, "notes": ["Our DFT code projects the states on free atoms' orbitals, made orthogonal by Löwdin's method, and our own script averages over energy, so counts and shares are approximate.", "A shell's centre is the mean energy of the middle 80% of its filled states, over all its element's atoms, and its marks are the means around their 10% and 90% points. Its count includes its share of the bonds, so a formally empty shell has one too.", "What a shell has below the lowest energy that is counted, as in the 2s bands of N, O and F, is left out, so its count can be short.", "Energies are from the valence-band top, and states are counted down to −12 eV. A shell may have gaps between its marks, so its centre is a mean and needn't be a level. Weight in a distant band can pull a mark far out, and the centre too.", "The shares of the highest filled and the lowest empty state are means over any states that are degenerate with them. Those within 0.3 eV can differ, since a flatter band nearby can outweigh that state.", "The rest of the states lies in shells that aren't named, such as most elements' outer s, or in no orbital, as between the atoms.", "The remaining notes are on the crystal's structure and ground state.", "In a crystal of molecules, the gap in r²SCAN+rVV10 was typically 35 to 45% narrower than by G₀W₀ in our tests."], "values": {"filled_shells": {"N 2p": {"electrons_per_atom": 4.2, "centre_eV": -4.09, "lower_mark_eV": -4.9, "upper_mark_eV": -2.0}, "H 1s": {"electrons_per_atom": 0.3, "centre_eV": -4.36, "lower_mark_eV": -5.0, "upper_mark_eV": -3.5}, "F 2p": {"electrons_per_atom": 5.6, "centre_eV": -1.1, "lower_mark_eV": -4.6, "upper_mark_eV": -0.1}}, "shares_within_0.3_eV_of_the_valence_band_top_percent": {"F 2p": 97, "N 2p": 2}, "shares_within_0.3_eV_of_the_conduction_band_bottom_percent": {"H 1s": 65, "F 2p": 3, "the rest": 33}, "shares_of_the_highest_filled_state_percent": {"F 2p": 99, "N 2p": 1}, "shares_of_the_lowest_empty_state_percent": {"H 1s": 65, "F 2p": 2, "the rest": 32}}, "structure": {"origin_choice": 2, "cell": {"a": 6.221, "c": 13.113}, "sites": [["N", "4a", 0, 0.25, 0.125], ["H", "16f", 0.0973, 0.1566, 0.1697], ["H", "16f", 0.1265, 0.1097, 0.6912], ["F", "4b", 0, 0.25, 0.625], ["F", "16f", 0.2091, 0.0144, 0.735]], "relaxed_in": "r²SCAN+rVV10", "starting_structure": "a measured one from the Crystallography Open Database"}, "ground_state": {"method": "r²SCAN+rVV10", "program": "our DFT code", "energy_above_hull_meV_per_atom": 3, "magnetic_order": "none"}, "notes_on_the_results": {"notes": ["The remaining notes are on the crystal's structure and ground state.", "Its volume ends 9% smaller than in the measured structure from which it began. The calculation leaves out thermal and zero-point expansion."]}, "run_times": {"this_property": ["Our DFT code, r²SCAN+rVV10 single point with density of states (28 atoms, 5×5×5 k-mesh, 10×10×10 k-mesh for the density of states): 16 s on 16 vCPUs (AMD EPYC)."]}}